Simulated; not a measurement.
{"formula": "Sr2Ni4SnAs3", "space_group": "P-4m2", "property": "relaxed structure and formation energy", "method": {"name": "r²SCAN", "program": "dft", "known_error": "On compounds other than oxides and halides in our tests, it missed measured formation enthalpies by 0.06 eV per atom and volumes by 1.6% on average. Its competing phases and elements may have used any of our builds. Put on one zero, their energies agreed within 0.13 meV per atom in nine of ten, but about one magnetic run in fifty ended in another state."}, "notes": ["A learned potential took the relaxation's first steps, and DFT finished it. No distortion of lower symmetry was looked for, except any that an order of spins or orbitals brings, so the crystal may be unstable against one.", "The values with spin–orbit coupling rest on a further run, with no atom moved. All the others leave it out.", "The hull is built from a list of measured and predicted phases of these elements, in the same method. Most of those were relaxed by a learned potential and then loosely by DFT, which in a few left the potential's cell as it was.", "In our tests the cohesive energies of 22 transition metals missed by 0.4 eV per atom on average, and a compound carries its elements' errors in proportion.", "The states at the Fermi level are averaged over about 0.1 eV.", "A label such as Ni1 counts that element's sites, in the structure's order.", "Our list of phases has no other structure of this formula, so none was compared.", "r²SCAN puts grey tin, the reference for Sn, about 0.1 eV per atom too far below white tin, the metal (against the real difference in Mehl et al., arXiv:2010.07168). So a metal's formation energy can be about 0.1 eV too high for each Sn atom, as our fit to measured intermetallics also finds, with a wide scatter. That changes its energy above the hull only where elemental Sn is a competing phase."], "structure": {"cell": {"a": 4.249, "c": 9.935}, "sites": [["Sr", "2g", 0, 0.5, 0.2378], ["Ni", "1a", 0, 0, 0], ["Ni", "1b", 0.5, 0.5, 0], ["Ni", "2g", 0, 0.5, 0.6358], ["Sn", "1c", 0.5, 0.5, 0.5], ["As", "1d", 0, 0, 0.5], ["As", "2g", 0, 0.5, 0.879]], "relaxed_in": "r²SCAN", "before_relaxation": {"source": "a calculated one from the Alexandria database", "space_group": "P-4m2", "cell": {"a": 4.28, "c": 10.045}, "sites": [["Sr", "2g", 0, 0.5, 0.2373], ["Ni", "1a", 0, 0, 0], ["Ni", "1b", 0.5, 0.5, 0], ["Ni", "2g", 0, 0.5, 0.6376], ["Sn", "1c", 0.5, 0.5, 0.5], ["As", "1d", 0, 0, 0.5], ["As", "2g", 0, 0.5, 0.8788]]}}, "values": {"formation_energy_eV_per_atom": -0.611, "energy_above_hull_meV_per_atom": 79, "cohesive_energy_eV_per_atom": 4.02, "band_gap_eV": 0.0, "states_at_fermi_level_per_eV_per_atom": 0.58, "unenhanced_sommerfeld_coefficient_mJ_per_K2_per_mol_of_atoms": 1.37, "density_g_per_cm3": 6.98, "volume_Å3_per_atom": 17.94, "magnetic_order": "none", "formation_energy_with_spin_orbit_eV_per_atom": -0.611, "band_gap_with_spin_orbit_eV": 0.0, "states_at_fermi_level_with_spin_orbit_per_eV_per_atom": 0.58, "dimensions_of_bonding": 3, "is_polar": false, "nearest_neighbours_Å": {"Ni–As": 2.42, "Ni–Sn": 2.52, "Sr–Ni": 3.18}, "neighbours": {"Sr": "8 Ni (4 at 3.18 and 4 at 3.26 Å), 6 As (4 at 3.22 and 2 at 3.36 Å) and 2 Sn at 3.36 Å [1 more As at 3.57 Å]", "Ni1 and Ni2": "4 As at 2.44 Å, 4 Ni at 3.00 Å and 4 Sr at 3.18 Å [NiAs₄ tetrahedron, angles 104 to 121°]", "Ni3": "3 As (1 at 2.42 and 2 at 2.52 Å), 2 Sn at 2.52 Å and 4 Sr at 3.26 Å", "Sn": "4 Ni at 2.52 Å, 4 As at 3.00 Å and 4 Sr at 3.36 Å", "As1": "4 Ni at 2.52 Å, 4 Sn at 3.00 Å and 4 Sr at 3.36 Å [distorted AsNi₄Sn₄Sr₄ cuboctahedron]", "As2": "5 Ni (1 at 2.42 and 4 at 2.44 Å) and 4 Sr at 3.22 Å"}, "lowest_mixture_of_other_formulas": [{"formula": "SrNi5As3", "space_group": "Cmcm", "share_of_atoms": 0.504, "formation_energy_eV_per_atom": -0.551, "structure_is_from": "the Materials Project"}, {"formula": "Ni6Sn5", "space_group": "C2/c", "share_of_atoms": 0.22, "formation_energy_eV_per_atom": -0.226, "structure_is_from": "our own calculations"}, {"formula": "SrAs", "space_group": "P-62m", "share_of_atoms": 0.168, "formation_energy_eV_per_atom": -1.291, "structure_is_from": "the Materials Project"}, {"formula": "Sr5As4", "space_group": "Cmce", "share_of_atoms": 0.108, "formation_energy_eV_per_atom": -1.346, "structure_is_by_analogy": true}], "energy_above_that_mixture_meV_per_atom": 79}, "notes_on_the_results": {"notes": ["Through its 6 As, Sr shares faces with 2 Sr, edges with 2 Sr, 9 Ni and 2 Sn, and corners with 8 Sr (Sr–As–Sr 127 to 138°), 10 Ni and 4 Sn. Through their 4 As, Ni1 and Ni2 each share edges with 4 Sr and 4 Ni, and corners with 8 Sr and 8 Ni (Ni–As–Ni 120 to 121°). Through its 3 As, Ni3 shares edges with 5 Sr and 2 Sn, and corners with 2 Sr, 10 Ni (Ni–As–Ni 107 to 120°) and 4 Sn. Through its 4 As, Sn shares edges with 4 Sr, 4 Ni and 4 Sn, and corners with 8 Sr, 8 Ni and 4 Sn (Sn–As–Sn 180°).", "The formation energy is relative to fcc Sr (ferromagnetic in r²SCAN, unlike the real metal; the moments lower that metal by about 8 meV per Sr atom), ferromagnetic fcc Ni, grey Sn and black As (not its usual form).", "No lower state came from starting with parallel or opposed spins."]}, "run_times": {"relaxation_and_ground_state": ["The learned potential PET-OMat, first guess at the structure, which DFT may not use (10 atoms): 7 s on 4 vCPUs (Intel Xeon).", "r²SCAN single point, 9 runs (10 atoms): from 15 s (216 k-points, light settings) to 36 s (196 k-points, spin-polarised, light settings) on 4 vCPUs (Intel Xeon), summing to 4.1 min.", "r²SCAN single point, 3 runs (20 atoms, spin-polarised, light settings): from 29 s (98 k-points) to 59 s (108 k-points) on 16 vCPUs (Intel Xeon), summing to 2.4 min.", "r²SCAN relaxation (10 atoms, 200 k-points, 5 steps): 52 s on 4 vCPUs (Intel Xeon).", "r²SCAN relaxation (10 atoms, 486 k-points, 4 steps): 29 s on 16 vCPUs (Intel Xeon).", "r²SCAN single point with band energies (10 atoms, 256 k-points, bands at 126 k-points): 46 s on 16 vCPUs (Intel Xeon).", "r²SCAN single point with density of states (10 atoms, 147 k-points, 1,176-point k-mesh for the density of states): 57 s on 4 vCPUs (Intel Xeon).", "r²SCAN+SOC single point with density of states (10 atoms, 147 k-points, 1,176-point k-mesh for the density of states): 39 s on 16 vCPUs (Intel Xeon).", "Together these used 92 vCPU-minutes."]}}